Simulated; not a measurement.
{"formula": "HfMoC2", "space_group": "R3m", "property": "electron–phonon coupling and superconductivity", "method": {"name": "An attempt at harmonic phonons and their coupling to the electrons by linear response in PBEsol, with spin–orbit coupling, and then at the isotropic Eliashberg equations, with an assumed μ* of 0.13, the conventional value (arXiv:cond-mat/9604124), which we take at the phonons' root mean square energy", "program": "dft", "known_error": "In our tests on 11 heavy superconductors it gave 0.4 to 3.4 times the measured transition temperatures, and typically 0.8 times. Those runs had passed the checks that this one failed."}, "notes": ["The second relaxation has no spin–orbit coupling.", "It's in PBEsol since we don't run r²SCAN's linear response with spin–orbit coupling."], "caution": "Some of these results are doubtful; see the notes after them.", "values": {"electron_phonon_coupling_lambda": null, "superconducting_temperature_K": null}, "structure": {"cell": {"a": 3.115, "c": 16.293}, "sites": [["Hf", "3a", 0, 0, 0], ["Mo", "3a", 0, 0, 0.1762], ["C", "3a", 0, 0, 0.427], ["C", "3a", 0, 0, 0.5855]], "relaxed_in": "r²SCAN", "starting_structure": "a calculated one from the Alexandria database"}, "ground_state": {"method": "r²SCAN", "program": "dft", "energy_above_hull_meV_per_atom": 103, "magnetic_order": "none"}, "notes_on_the_results": {"notes": ["No value is given. It is a semimetal or a poor metal, with a plasma energy of 1.0 eV in PBEsol, whose few carriers depend too much on the functional and the mesh.", "The run's numbers follow all the same. They may be far off.", "The DFT code relaxed the crystal again in PBEsol, where its volume is 1.8% smaller. Linear response gave its harmonic phonons and their coupling to the electrons, with spin–orbit coupling, on a mesh that stands for a supercell 12 Å wide. The electrons' smearing of 0.4 eV, with which the phonons were calculated, can hide a weak charge-density wave. For the sums over the Fermi surface, the phonons and their coupling were interpolated onto a much denser mesh.", "Coupling: λ = 0.04, with 0.04 states per eV per atom at PBEsol's Fermi level. The phonons that couple have a logarithmic mean of 38.5 meV and a root mean square of 54.2 meV, so λ⟨ω²⟩ = 118 meV². That product goes inversely as the mass of the atoms that move, so it weighs light atoms most, and compares the strength of scattering only between crystals of like masses. The highest phonon is 89.3 meV.", "Phonons under 35.1 meV give half of λ. By wavevector, the 7% of the zone that couples most strongly gives half. The three lowest of the 12 branches give 26%. By the atoms that move, Hf gives 0.01, Mo gives 0.01 and C gives 0.02.", "Transition: the isotropic Eliashberg equations give none down to 0.1 K with an assumed repulsion of μ* = 0.13, or even 0.10.", "The coupling makes the electrons 1 + λ = 1.04 times as heavy, and with that their heat capacity over the temperature is γ = 0.37 mJ/(mol K²) per formula unit. The bands alone give a plasma energy of E = 1.0 eV and a Fermi speed of v = 0.34 × 10⁶ m/s, in the mean over directions. With no isotropic transition, no gap, penetration depth or coherence length is given.", "With an eighth of the points on the mesh for the Fermi surface, λ comes out 8% lower. That is usually mostly the coarser mesh's own error, and no error bar. The density of states on the mesh for the Fermi surface is 3% below the converged one, so λ is probably about as much too low. The figure that is given for the states at the Fermi level is the converged one, and not the mesh's. The phonons' own mesh wasn't refined."]}, "run_times": {"this_property": ["PBEsol single point (4 atoms, 256 k-points): 5 s on 4 vCPUs (Intel Xeon).", "PBEsol relaxation (4 atoms, 864 k-points, 6 steps): 13 s on 4 vCPUs (Intel Xeon).", "PBEsol relaxation (4 atoms, 5,324 k-points, 4 steps): 15 s on 16 vCPUs (Intel Xeon).", "PBEsol+SOC DFPT electron–phonon coupling with its ground state, Boltzmann resistivity and Eliashberg equations (4 atoms, 864 k-points, 32-point q-mesh, 10,976-point fine k- and q-mesh): 81 min on 60 vCPUs (Intel Xeon).", "Together these used 81 vCPU-hours."]}}